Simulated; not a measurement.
{"formula": "SmMo6Se8", "space_group": "R-3", "property": "orbital make-up of the electronic states", "method": {"name": "r²SCAN, with Löwdin's projections of the states", "program": "our DFT code", "known_error": "In our tests on 61 crystals, our DFT code and VASP agreed within 0.05 eV on a centre and 1 point on a share nine times in ten, but another choice of orbitals often changes a share by 10 to 60% of itself, and typically moves a centre by 0.1 eV, or by 0.3 for an early metal's d and 0.7 for a metal's p."}, "notes": ["Our DFT code projects the states on free atoms' orbitals, made orthogonal by Löwdin's method, and our own script averages over energy, so counts and shares are approximate.", "A shell's centre is the mean energy of the middle 80% of its filled states, over all its element's atoms, and its marks are the means around their 10% and 90% points. Its count includes its share of the bonds, so a formally empty shell has one too.", "Energies are from the Fermi level, and states are counted down to −17 eV. A shell may have gaps between its marks, so its centre is a mean and needn't be a level. Weight in a distant band can pull a mark far out, and the centre too.", "Densities of states are of both spins, and are converged to about 5%, except beside narrow peaks and in dips. Those at the Fermi level are averaged over about 0.1 eV, so beside a steep edge they take in its tail.", "The rest of the states lies in shells that aren't named, such as most elements' outer s, or in no orbital, as between the atoms. Most metals' empty p shells aren't projected on, so their neighbours' counts and shares take in part of that weight.", "The d shell of Sm is wide enough to take in part of the neighbours' states, so its weight in the filled states and at the Fermi level can be too high.", "These states are calculated without spin–orbit coupling, which would split Se 4p.", "The remaining notes are on the crystal's structure and ground state.", "Sm is calculated as trivalent, with its 4f electrons held in the core, so their moment and levels are left out. Its PAW file is pslibrary's, regenerated with an added f projector that was set by agreement with VASP."], "structure": {"cell": {"a": 9.526, "c": 11.923}, "sites": [["Sm", "3a", 0, 0, 0], ["Mo", "18f", 0.0163, 0.1687, 0.4072], ["Se", "6c", 0, 0, 0.2396], ["Se", "18f", 0.0037, 0.6278, 0.7489]], "relaxed_in": "r²SCAN", "starting_structure": "a calculated one from the Materials Project"}, "values": {"filled_shells": {"Sm 5d": {"electrons_per_atom": 1.8, "centre_eV": null, "lower_mark_eV": null, "upper_mark_eV": -0.8}, "Mo 4d": {"electrons_per_atom": 5.2, "centre_eV": -2.46, "lower_mark_eV": -6.0, "upper_mark_eV": -0.6}, "Se 4p": {"electrons_per_atom": 4.4, "centre_eV": -3.56, "lower_mark_eV": -5.5, "upper_mark_eV": -1.4}}, "states_at_the_fermi_level_per_eV_per_atom": 0.53, "mean_states_per_eV_per_atom_in_ranges_from_the_fermi_level": {"−1.5 to 0 eV": 0.74, "−0.3 to 0 eV": 0.46, "0 to 0.3 eV": 0.23, "0 to 1.5 eV": 0.16}, "shares_at_the_fermi_level_percent": {"Mo 4d": 65, "Se 4p": 28, "Sm 5d": 3, "the rest": 4}, "states_at_the_fermi_level_per_eV_per_atom_of_its_element": {"Sm 5d": 0.23, "Mo 4d": 0.86, "Se 4p": 0.28}}, "ground_state": {"method": "r²SCAN", "program": "our DFT code", "energy_above_hull_meV_per_atom": 1, "magnetic_order_without_4f_moments": "none"}, "notes_on_the_results": {"notes": ["Part of Sm 5d lies far down, among the s bands, which pull its lower mark down to −11.5 eV, and can pull its centre too, which comes out at −4.11 eV, so neither is given as a value.", "Within 1.5 eV of the Fermi level the density of states, per eV and atom and averaged over about 0.1 eV, is highest (1.16) at −0.80 eV. Unaveraged, it is under 0.002, as in a gap or a very light band, from about +0.18 to +1.08 eV.", "The remaining notes are on the crystal's structure and ground state.", "The ground state's Fermi level lies about 0.2 eV below a gap of about 0.9 eV, with 1 hole between them for every 15 atoms."]}, "run_times": {"this_property": ["Our DFT code, r²SCAN single point with density of states (15 atoms, 6×6×6 k-mesh, 10×10×10 k-mesh for the density of states): 35 s on 16 vCPUs (AMD EPYC)."]}}